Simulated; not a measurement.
{"formula": "CaLa2NpN4", "space_group": "Fmm2", "property": "relaxed structure and formation energy", "method": {"name": "r²SCAN", "program": "dft", "known_error": "On compounds of Pa to Cm in our tests, with or without rVV10, it missed over 50 measured formation enthalpies by 0.07 to 0.08 eV per atom and 147 volumes by 2.2% on average."}, "notes": ["A learned potential took the relaxation's first steps, and DFT finished it. No distortion of lower symmetry was looked for, except any that an order of spins or orbitals brings, so the crystal may be unstable against one.", "The values with spin–orbit coupling rest on a further run, with no atom moved and the spins started along c. All the others leave it out. With Pa to Cm we haven't tested the coupling's effect on the formation energy against measurement, and it can differ much between functionals and between programs.", "The hull is built from a list of measured and predicted phases of these elements, in the same method. Most of those were relaxed by a learned potential and then loosely by DFT, which in a few left the potential's cell as it was.", "In our tests the cohesive energies of Th to Cm missed by up to 1 eV per atom.", "A label such as N1 counts that element's sites, in the structure's order.", "Our list of phases has no other structure of this formula, so none was compared.", "A partly filled 5f shell has several states in r²SCAN, and a calculation can end in one that is up to 0.1 eV per atom above the lowest, with another gap and another ranking of the magnetic orders.", "The moments on neptunium are the spins alone, without the orbital moment, which opposes the spin and is usually as large or larger. The real moments on neptunium, and their order, may be quite different, or they may vanish.", "Neptunium has no stable isotope, so this crystal is radioactive.", "With spin–orbit coupling a gap in r²SCAN is usually too narrow, so it needn't be nearer the real one than the gap without.", "r²SCAN can choose the wrong magnetic order, or give one to a crystal that really has none."], "caution": "Some of these results are doubtful; see the notes after them.", "structure": {"cell": {"a": 7.302, "b": 10.283, "c": 7.306}, "sites": [["Ca", "4a", 0, 0, 0], ["La", "8b", 0.25, 0.25, 0.2445], ["Np", "4a", 0, 0, 0.4864], ["N", "8c", 0, 0.2211, 0.4991], ["N", "8d", 0.2339, 0, 0.2812]], "relaxed_in": "r²SCAN", "before_relaxation": {"source": "a calculated one from the Alexandria database", "space_group": "Fmm2", "cell": {"a": 7.189, "b": 10.44, "c": 7.19}, "sites": [["Ca", "4a", 0, 0, 0], ["La", "8b", 0.25, 0.25, 0.247], ["Np", "4a", 0, 0, 0.4908], ["N", "8c", 0, 0.2069, 0.4955], ["N", "8d", 0.2366, 0, 0.2671]]}}, "values": {"formation_energy_eV_per_atom": -1.487, "energy_above_hull_meV_per_atom": 40, "cohesive_energy_eV_per_atom": 5.67, "band_gap_eV": 0.13, "gap_is_direct": false, "least_direct_gap_eV": 0.53, "density_g_per_cm3": 7.4, "volume_Å3_per_atom": 17.15, "magnetic_order": "ferromagnetic", "kind_of_order_is_decided_in_this_method": false, "net_moment_μB_per_formula_unit": 3.0, "formation_energy_with_spin_orbit_eV_per_atom": -1.495, "band_gap_with_spin_orbit_eV": 0.0, "dimensions_of_bonding": 3, "is_polar": true, "nearest_neighbours_Å": {"Np–N": 2.27, "Ca–N": 2.52, "La–N": 2.58}, "neighbours": {"Ca": "6 N (2 at 2.52, 2 at 2.67 and 2 at 2.87 Å) [CaN₆ octahedron, uneven bonds, angles 79 to 101°]", "La": "6 N (2 at 2.58, 2 at 2.59 and 2 at 2.62 Å), 4 Np (2 at 3.61 and 2 at 3.67 Å), 4 Ca (2 at 3.62 and 2 at 3.66 Å) and 4 La at 3.65 Å [LaN₆ octahedron, angles 77 to 99°]", "Np": "6 N (2 at 2.27, 2 at 2.28 and 2 at 2.90 Å), 4 Ca (1 at 3.55, 2 at 3.65 and 1 at 3.75 Å) and 8 La (4 at 3.61 and 4 at 3.67 Å) [NpN₆ octahedron, uneven bonds, angles 84 to 97°]", "N1": "1 Np at 2.28 Å, 4 La (2 at 2.58 and 2 at 2.62 Å) and 1 Ca at 2.87 Å", "N2": "2 Np at 2.27 and 2.90 Å, 2 Ca at 2.52 and 2.67 Å and 2 La at 2.59 Å"}, "lowest_mixture_of_other_formulas": [{"formula": "LaN", "space_group": "I4mm", "share_of_atoms": 0.5, "formation_energy_eV_per_atom": -1.531, "structure_is_from": "our own calculations"}, {"formula": "CaNpN2", "space_group": "R-3m", "share_of_atoms": 0.5, "formation_energy_eV_per_atom": -1.523, "structure_is_from": "OQMD"}], "energy_above_that_mixture_meV_per_atom": 40}, "notes_on_the_results": {"notes": ["Through its 6 N, Ca shares edges with 8 La and 4 Np, and corners with 4 Ca (Ca–N–Ca 169°) and 2 Np. Through its 6 N, La shares edges with 4 Ca, 4 La and 4 Np, and corners with 6 La (La–N–La 167°). Through its 6 N, Np shares edges with 4 Ca and 8 La, and corners with 2 Ca and 4 Np (Np–N–Np 173°).", "The formation energy is relative to fcc Ca, double hcp La, α-Np and N₂ molecules.", "The LaN in the mixture lies 12 meV per atom below a measured form, which is in space group Fm-3m (COD 1537959).", "The magnetic order is undecided, since an order that lay near or below parallel spins in rougher runs has no final run on this structure.", "A distortion to a lower symmetry shifts atoms by up to 0.04 Å, which is averaged out in the structure that is given. Before that averaging, Np has 6 N (4 at 2.23 to 2.32 and 2 at 2.90 Å).", "The band gap runs from the top of the valence bands at a point near k = (0.35, 0.02, 0.04) in the majority spin to the bottom of the conduction bands at Γ in the other. The least direct gap within one spin lies at a point near k = (0.08, 0.94, 0.25). r²SCAN puts the filled 5f levels of neptunium too high and the empty ones too low, so the real gap may be much wider than r²SCAN's. Here k is in the reciprocal axes of the conventional cell.", "With spin–orbit coupling any gap is at most 0.05 eV."]}, "run_times": {"relaxation_and_ground_state": ["The learned potential PET-OMat, first guess at the structure, which DFT may not use (8 atoms): 9 s on 4 vCPUs (AMD EPYC).", "r²SCAN single point, 5 runs (8 atoms): from 29 s (245 k-points, light settings) to 88 s (288 k-points, spin-polarised, light settings) on 4 vCPUs (Intel Xeon), summing to 5.1 min.", "r²SCAN single point, 11 runs (spin-polarised): from 18 s to 3.7 min (both of those: 16 atoms, 128 k-points, light settings) on 16 vCPUs (Intel Xeon), summing to 18 min.", "r²SCAN relaxation, 2 runs (spin-polarised): 4.0 min (8 atoms, 288 k-points, 13 steps) and 13 min (16 atoms, 80 k-points, 12 steps) on 16 vCPUs (Intel Xeon).", "r²SCAN single point with band energies, 3 runs (8 atoms, 294 k-points, spin-polarised): from 62 s (bands at 537 k-points) to 83 s (bands at 15 k-points) on 16 vCPUs, summing to 3.8 min.", "r²SCAN single point with band energies (8 atoms, 100 k-points, bands at 21 k-points, spin-polarised): 2.6 min on 4 vCPUs (Intel Xeon).", "r²SCAN+SOC single point with band energies (8 atoms, 100 k-points, bands at 21 k-points): 3.1 min on 16 vCPUs (Intel Xeon).", "Together these used 12 vCPU-hours."]}}